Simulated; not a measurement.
{"formula": "RbF·H2O", "space_group": "Pnma", "property": "elastic stiffness", "method": {"name": "r²SCAN, from the stresses under strains of about 1% with the atoms relaxed, at 0 K", "program": "dft", "known_error": "In our tests of r²SCAN on semiconductors and insulators without moments, the bulk modulus was typically 6% from the measured one (167 crystals), and the shear modulus 4%, mostly too high (57)."}, "notes": ["The constants are the independent ones, in Voigt's notation, with x along a and y in the plane of a and b.", "The first three moduli are a polycrystal's, as Hill's means of Reuss's and Voigt's bounds, and they give the sound speeds and the Debye temperature. The hydrostatic bulk modulus is a single crystal's, in the limit of zero pressure. The minimum conductivity is Cahill's estimate of what vibrations alone would carry in the same solid fully disordered, at high temperature, and isn't the crystal's.", "An elastically stable crystal can still have unstable vibrations.", "The remaining notes are on the crystal's structure and ground state.", "The gap in r²SCAN is typically 20 to 30% too narrow, by our tests."], "structure": {"cell": {"a": 7.994, "b": 4.172, "c": 8.284}, "sites": [["Rb", "4c", 0.2406, 0.25, 0.0472], ["O", "4c", 0.4942, 0.25, 0.7977], ["H", "8d", 0.0325, 0.0621, 0.7647], ["F", "4c", 0.398, 0.25, 0.3595]], "relaxed_in": "r²SCAN", "starting_structure": "a calculated one from the Materials Project"}, "values": {"bulk_modulus_GPa": 22.4, "shear_modulus_GPa": 9.0, "young_modulus_GPa": 23.8, "poisson_ratio": 0.32, "elastically_stable": true, "elastic_constants_GPa": {"C11": 29.9, "C12": 14.1, "C13": 19.7, "C22": 41.9, "C23": 14.6, "C33": 34.0, "C44": 7.9, "C55": 14.9, "C66": 6.2}, "density_g_per_cm3": 2.94, "hydrostatic_bulk_modulus_GPa": 22.4, "bulk_modulus_bounds_GPa": [22.4, 22.5], "shear_modulus_bounds_GPa": [8.4, 9.6], "universal_anisotropy_index": 0.76, "bulk_over_shear_modulus": 2.49, "young_moduli_along_x_y_z_GPa": [17.6, 33.9, 20.2], "linear_compressibilities_along_x_y_z_per_TPa": [18.8, 13.0, 12.9], "longitudinal_sound_speed_km_per_s": 3.42, "transverse_sound_speed_km_per_s": 1.75, "mean_sound_speed_km_per_s": 1.96, "debye_temperature_K": 243, "minimum_lattice_thermal_conductivity_W_per_m_K": 0.67}, "ground_state": {"method": "r²SCAN", "program": "dft", "energy_above_hull_meV_per_atom": 0, "magnetic_order": "none"}, "run_times": {"this_property": ["r²SCAN relaxation in a fixed cell for the elastic constants, 7 runs (20 atoms, 72 k-points): from 11 s (4 steps) to 18 s (7 steps) on 16 vCPUs (AMD EPYC), summing to 94 s."]}}